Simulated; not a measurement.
{"material": "amorphous Hf₅₅Ta₃₄Y₁₁ oxide", "nominal_atomic_percent": {"Hf": 17.66, "O": 67.9, "Ta": 10.91, "Y": 3.53}, "how_its_cells_were_made": "The learned potential PET-MAD-S 1.6 cooled 6 melts of about 98 atoms (starting temperature 4300 to 4500 K) at 95 to 99 K/ps, with its pressure corrected to DFT's, to 45% of their starting temperature, and then to 300 K in a few ps. VASP, in r²SCAN+rVV10 without spin, then relaxed each glass's atoms and volume at 0 K. Springs kept the hot anions from pairing. So fast a quench leaves more disorder than a real glass has, and the composition may really crystallise or unmix.", "cell": "Number 2 of 6. One cell's values scatter about the glass's.", "atoms_in_the_cell": {"Hf": 17, "O": 65, "Ta": 10, "Y": 4}, "structure": {"method": "A learned potential's quench, last relaxed in r²SCAN+rVV10 by our DFT code.", "cubic_cell_side_angstrom": 10.609, "positions_angstrom": {"Hf": [[0.23, 0.75, 10.38], [8.75, 7.17, 2.18], [9.43, 6.78, 9.63], [6.21, 3.36, 6.06], [8.35, 1.16, 4.47], [2.85, 9.64, 5.5], [0.31, 9.91, 3.02], [10.28, 9.38, 6.92], [4.0, 4.64, 3.31], [4.95, 3.73, 8.98], [1.41, 6.58, 1.57], [5.69, 7.54, 3.17], [4.52, 0.44, 8.68], [9.16, 4.04, 3.79], [3.65, 2.26, 1.12], [4.69, 6.51, 6.46], [6.6, 4.93, 1.12]], "O": [[9.27, 3.16, 7.32], [3.3, 0.96, 4.64], [3.02, 7.59, 5.79], [0.19, 0.49, 8.27], [6.23, 7.67, 6.46], [1.93, 4.83, 0.73], [0.1, 7.81, 2.88], [7.03, 10.3, 0.88], [0.82, 9.95, 5.19], [6.45, 0.05, 8.57], [6.55, 8.25, 9.4], [0.88, 7.29, 9.38], [8.63, 6.35, 7.75], [10.13, 6.19, 1.01], [7.99, 5.44, 10.27], [8.83, 8.29, 0.44], [10.27, 2.71, 10.59], [6.7, 5.31, 6.01], [4.89, 5.97, 2.03], [6.63, 3.18, 8.05], [9.23, 8.93, 8.7], [8.57, 8.58, 6.12], [1.34, 10.0, 0.94], [7.85, 3.19, 4.99], [3.82, 9.99, 10.2], [4.52, 4.53, 7.03], [3.8, 7.12, 8.33], [7.55, 7.43, 3.92], [5.01, 3.59, 1.73], [2.38, 6.0, 3.18], [8.9, 2.3, 2.74], [2.74, 3.12, 2.73], [1.1, 1.16, 2.99], [9.07, 10.12, 3.73], [4.8, 6.19, 4.47], [9.43, 5.74, 4.99], [4.14, 0.66, 2.14], [5.05, 3.01, 4.4], [3.96, 2.2, 7.56], [10.18, 2.18, 4.92], [2.49, 9.29, 3.26], [1.93, 5.48, 7.06], [2.78, 7.74, 0.74], [0.37, 7.45, 6.59], [1.98, 1.96, 10.57], [1.66, 2.09, 6.08], [6.43, 1.12, 5.52], [2.94, 4.15, 9.05], [9.73, 0.28, 1.4], [0.54, 4.14, 3.69], [7.34, 2.95, 0.58], [4.77, 2.05, 10.05], [5.42, 5.27, 10.06], [1.09, 2.96, 8.12], [5.18, 9.63, 4.39], [6.83, 7.07, 1.46], [6.76, 1.11, 2.94], [4.87, 8.71, 1.77], [9.02, 0.48, 6.41], [4.33, 10.07, 6.94], [10.41, 4.93, 9.29], [1.86, 9.26, 7.47], [8.15, 5.12, 2.5], [2.7, 4.09, 5.11], [8.64, 0.89, 9.93]], "Ta": [[3.17, 9.53, 1.46], [1.92, 7.38, 7.86], [8.08, 6.71, 6.03], [1.53, 2.51, 4.14], [5.1, 0.91, 3.99], [2.64, 3.58, 7.05], [1.15, 3.82, 9.96], [7.76, 9.57, 9.87], [10.42, 1.87, 6.91], [8.02, 1.3, 1.29]], "Y": [[4.88, 7.38, 10.45], [6.63, 9.76, 6.56], [1.15, 6.05, 5.0], [8.52, 3.53, 9.33]]}}, "density": {"method": "The volume that VASP's r²SCAN+rVV10 gave after the learned potential's quench.", "known_error": "It was 4% from the measured density (root mean square) in 45 oxide glasses and dense films.", "g_per_cm3": 8.68}, "thermal_conductivity": {"method": "Calculated by the harmonic theory of Allen and Feldman, in r²SCAN+rVV10 without spin, by our plane-wave PAW DFT code. That relaxed the cell's atoms again at its volume, to 0.003 eV/Å, and found its force constants by perturbation theory, at 500 eV and Γ. They were interpolated to 4×4×4 wavevectors, with the long-ranged forces of the Born charges. A mode's diffusivity sums its couplings to the others by the heat flux, and we gave that sum's delta function a Gaussian's standard deviation of 1.2 meV, which is four spacings of the lower half of the modes. The modes have Bose–Einstein statistics, and the structure is frozen at every temperature. Anharmonicity, the long free paths of sound waves, any electrons' heat and a film's interfaces are left out.", "known_error": "It usually reads low, and it failed its check on films. For about 55 bulk oxide glasses at room temperature, it gave a median 0.8 of the measured value, and 0.65 to 1.1 for eight in ten. About a quarter of those were measured as diffusivities, which we multiplied by our own heat capacities. For 19 oxide and nitride films the median was 0.8 too, but that range was 0.5 to 1.6, and it predicted the changes between one laboratory's films no better than assuming none. In–Zn and In–Ga–Zn oxides read 0.45 to 0.75, and no oxide of Hf or Zr could be checked. Other temperatures are nearly unchecked, and the cold values can be much lower still, as Si₃N₄'s was at 100 K.", "at_300_k_w_per_m_k": 0.84, "along_x_y_and_z_at_300_k_w_per_m_k": [0.869, 0.799, 0.852], "by_temperature_w_per_m_k": {"100 K": 0.414, "150 K": 0.571, "200 K": 0.69, "250 K": 0.777, "300 K": 0.84, "400 K": 0.919, "500 K": 0.964, "600 K": 0.991}}, "dielectric_response": {"method": "Perturbation theory in r²SCAN+rVV10 by our DFT code, on a shifted 2×2×2 mesh, with the ions' part from the harmonic modes at Γ. One soft mode can dominate that part in a cell.", "known_error": "These weren't themselves checked against measurements. In 356 oxide cells both constants were a median 2% above those of a method in VASP, whose static constant erred by about 25% against measured oxides. That one was 1.6 to 1.8 times too high for five of nine films with much La or Zr, and only 0.4 to 0.6 of the four highest measured constants, those of Nb₂O₅, SrTa₂O₆, LaLuO₃ and a bismuth borate.", "electronic_dielectric_constant": 4.47, "static_dielectric_constant": 20.0, "mean_born_charges_e": {"Hf": 5.1, "O": -2.5, "Ta": 5.96, "Y": 4.0}}, "run_times": ["r²SCAN+rVV10 relaxation, perturbation theory with a field and Allen–Feldman sums in our DFT code (96 atoms): 625 s on 16 vCPUs (AMD EPYC)."]}